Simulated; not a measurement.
{"formula": "Ag2TiV2Te6", "space_group": "C2/m", "property": "Bader charges", "method": {"name": "r²SCAN+rVV10, with Bader's analysis of the density", "program": "our DFT code", "known_error": "In our tests on over 100 crystals, our DFT code's and VASP's mean charges of an element differed by 0.01 e in the median, and by about 0.3 e at most, in perchlorates, where our DFT code's match a calculation with all the electrons."}, "notes": ["A Bader charge is not an oxidation state: in a salt it's usually smaller, and in an alloy it also counts how the atoms share the space.", "Our own script averages the atoms' charges, and gives any maximum of the density on a bond between two like atoms of a non-metal or metalloid to those atoms.", "Electrons between the atoms, as in an electride, count as an atom's unless the density has a maximum there.", "The values leave out spin–orbit coupling.", "The remaining notes are on the crystal's structure and ground state.", "r²SCAN+rVV10 can give a metal moments that are too large, or that the real one lacks, and can choose the wrong order."], "caution": "The crystal's structure or ground state is in some doubt; see the notes after the results.", "values": {"mean_charges_e": {"Ag": 0.29, "Ti": 1.5, "V": 1.13, "Te": -0.72}, "mean_basin_volumes_Å3": {"Ag": 20.5, "Ti": 11.2, "V": 12.2, "Te": 34.2}}, "structure": {"cell": {"a": 6.708, "b": 11.536, "c": 7.576, "beta": 106.02}, "sites": [["Ag", "4g", 0, 0.1821, 0], ["Ti", "2c", 0, 0, 0.5], ["V", "4h", 0, 0.3522, 0.5], ["Te", "4i", 0.2541, 0, 0.2573], ["Te", "8j", 0.23, 0.1717, 0.7181]], "relaxed_in": "r²SCAN+rVV10", "starting_structure": "a calculated one from the Alexandria database"}, "ground_state": {"method": "r²SCAN+rVV10", "program": "our DFT code", "energy_above_hull_meV_per_atom": 106, "magnetic_order": "ferromagnetic", "kind_of_order_is_decided_in_this_method": false}, "notes_on_the_results": {"notes": ["The remaining notes are on the crystal's structure and ground state.", "The magnetic order is undecided, since the lowest states are too close to rank with confidence."]}, "run_times": {"this_property": ["Our DFT code, r²SCAN+rVV10 single point with Bader charges (11 atoms, 360 k-points, spin-polarised): 1.9 min on 16 vCPUs (Intel Xeon)."]}}